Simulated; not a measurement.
{"formula": "C12H12N2O2S", "space_group": "P-1", "property": "electric field gradients and quadrupole couplings", "method": {"name": "r²SCAN+rVV10", "program": "dft", "known_error": "In our tests on 74 crystals, 83 quadrupole couplings of various elements lay typically 10% from the measured ones, and within 25% four times in five, though small ones can be far off."}, "notes": ["The gradients are for atoms at rest. Vzz is the tensor's principal value of largest size. A coupling is the size of eQVzz/h, for the isotope's tabulated quadrupole moment Q (Stone, IAEA, INDC(NDS)-0833, 2021). A site's number counts its element's sites in the structure's order.", "Our tests had no ²H, and no ¹⁴N in a molecule. Where water or a CH₃, NH₃ or NH₄ group turns, a measured coupling is an average, and can be far smaller.", "The remaining notes are on the crystal's structure and ground state.", "In a crystal of molecules, the gap in r²SCAN+rVV10 was typically 35 to 45% narrower than by G₀W₀ in our tests."], "caution": "Some of these results are doubtful; see the notes after them.", "values": {"sites": {"C1": {"Vzz_1e21_V_per_m2": 3.25, "asymmetry": 0.8}, "C2": {"Vzz_1e21_V_per_m2": 0.86, "asymmetry": 0.66}, "C3": {"Vzz_1e21_V_per_m2": -3.86, "asymmetry": 0.98}, "C4": {"Vzz_1e21_V_per_m2": 0.99, "asymmetry": 0.2}, "C5": {"Vzz_1e21_V_per_m2": 3.5, "asymmetry": 0.31}, "C6": {"Vzz_1e21_V_per_m2": 0.8, "asymmetry": 0.19}, "C7": {"Vzz_1e21_V_per_m2": 4.25, "asymmetry": 0.27}, "C8": {"Vzz_1e21_V_per_m2": 1.87, "asymmetry": 0.47}, "C9": {"Vzz_1e21_V_per_m2": -2.15, "asymmetry": 0.59}, "C10": {"Vzz_1e21_V_per_m2": 3.83, "asymmetry": 0.48}, "C11": {"Vzz_1e21_V_per_m2": 2.85, "asymmetry": 0.17}, "C12": {"Vzz_1e21_V_per_m2": 3.87, "asymmetry": 0.21}, "H1": {"Vzz_1e21_V_per_m2": 2.21, "asymmetry": 0.23, "isotope": "2H", "quadrupole_coupling_size_MHz": 0.152, "highest_NQR_line_MHz": 0.123}, "H2": {"Vzz_1e21_V_per_m2": 2.81, "asymmetry": 0.03, "isotope": "2H", "quadrupole_coupling_size_MHz": 0.194, "highest_NQR_line_MHz": 0.147}, "H3": {"Vzz_1e21_V_per_m2": 2.58, "asymmetry": 0.06, "isotope": "2H", "quadrupole_coupling_size_MHz": 0.178, "highest_NQR_line_MHz": 0.136}, "H4": {"Vzz_1e21_V_per_m2": 2.73, "asymmetry": 0.03, "isotope": "2H", "quadrupole_coupling_size_MHz": 0.189, "highest_NQR_line_MHz": 0.143}, "H5": {"Vzz_1e21_V_per_m2": 2.76, "asymmetry": 0.03, "isotope": "2H", "quadrupole_coupling_size_MHz": 0.191, "highest_NQR_line_MHz": 0.145}, "H6": {"Vzz_1e21_V_per_m2": 2.81, "asymmetry": 0.03, "isotope": "2H", "quadrupole_coupling_size_MHz": 0.194, "highest_NQR_line_MHz": 0.147}, "H7": {"Vzz_1e21_V_per_m2": 2.68, "asymmetry": 0.11, "isotope": "2H", "quadrupole_coupling_size_MHz": 0.185, "highest_NQR_line_MHz": 0.144}, "H8": {"Vzz_1e21_V_per_m2": 2.82, "asymmetry": 0.03, "isotope": "2H", "quadrupole_coupling_size_MHz": 0.195, "highest_NQR_line_MHz": 0.148}, "H9": {"Vzz_1e21_V_per_m2": 2.86, "asymmetry": 0.02, "isotope": "2H", "quadrupole_coupling_size_MHz": 0.197, "highest_NQR_line_MHz": 0.149}, "H10": {"Vzz_1e21_V_per_m2": 2.78, "asymmetry": 0.08, "isotope": "2H", "quadrupole_coupling_size_MHz": 0.192, "highest_NQR_line_MHz": 0.148}, "H11": {"Vzz_1e21_V_per_m2": 2.73, "asymmetry": 0.08, "isotope": "2H", "quadrupole_coupling_size_MHz": 0.189, "highest_NQR_line_MHz": 0.145}, "H12": {"Vzz_1e21_V_per_m2": 2.83, "asymmetry": 0.04, "isotope": "2H", "quadrupole_coupling_size_MHz": 0.195, "highest_NQR_line_MHz": 0.148}, "O1": {"Vzz_1e21_V_per_m2": 11.8, "asymmetry": 0.22, "isotope": "17O", "quadrupole_coupling_size_MHz": 7.29, "highest_NQR_line_MHz": 2.17}, "O2": {"Vzz_1e21_V_per_m2": -14.5, "asymmetry": 0.16, "isotope": "17O", "quadrupole_coupling_size_MHz": 8.97, "highest_NQR_line_MHz": 2.68}, "N1": {"Vzz_1e21_V_per_m2": -4.19, "asymmetry": 0.19, "Vzz_axis": "at 88° to its shortest bond (to C)", "isotope": "14N", "quadrupole_coupling_size_MHz": 2.07, "highest_NQR_line_MHz": 1.65}, "N2": {"Vzz_1e21_V_per_m2": -9.19, "asymmetry": 0.07, "Vzz_axis": "at 57° to its shortest bond (to C)", "isotope": "14N", "quadrupole_coupling_size_MHz": 4.54, "highest_NQR_line_MHz": 3.49}, "S": {"Vzz_1e21_V_per_m2": 18.0, "asymmetry": 0.81, "isotope": "33S", "quadrupole_coupling_size_MHz": 30.2, "highest_NQR_line_MHz": 16.7}}}, "structure": {"cell": {"a": 7.189, "b": 8.528, "c": 9.811, "alpha": 103.95, "beta": 91.05, "gamma": 110.19}, "sites": [["C", "2i", 0.0348, 0.1892, 0.3255], ["C", "2i", 0.1575, 0.34, 0.4432], ["C", "2i", 0.1998, 0.296, 0.5643], ["C", "2i", 0.1872, 0.3687, 0.9109], ["C", "2i", 0.2256, 0.5168, 0.4409], ["C", "2i", 0.2934, 0.0241, 0.0551], ["C", "2i", 0.3371, 0.3504, 0.8072], ["C", "2i", 0.3395, 0.6393, 0.5697], ["C", "2i", 0.3825, 0.585, 0.6876], ["C", "2i", 0.4292, 0.1398, 0.184], ["C", "2i", 0.4691, 0.071, 0.2933], ["C", "2i", 0.4159, 0.8189, 0.5852], ["H", "2i", 0.0388, 0.3504, 0.2178], ["H", "2i", 0.0364, 0.284, 0.8641], ["H", "2i", 0.142, 0.1617, 0.5673], ["H", "2i", 0.1397, 0.0118, 0.0731], ["H", "2i", 0.2229, 0.3317, 1.0042], ["H", "2i", 0.1931, 0.5022, 0.9443], ["H", "2i", 0.3201, 0.2149, 0.7672], ["H", "2i", 0.2984, 0.8941, 0.0309], ["H", "2i", 0.3273, 0.0761, 0.9637], ["H", "2i", 0.4062, 0.9323, 0.2804], ["H", "2i", 0.4893, 0.4258, 0.855], ["H", "2i", 0.3802, 0.8659, 0.4987], ["O", "2i", 0.0196, 0.7797, 0.7917], ["O", "2i", 0.0153, 0.9595, 0.6648], ["N", "2i", 0.3075, 0.4101, 0.6816], ["N", "2i", 0.5057, 0.3086, 0.1934], ["S", "2i", 0.1815, 0.5879, 0.3008]], "relaxed_in": "r²SCAN+rVV10", "starting_structure": "a measured one from the Crystallography Open Database"}, "ground_state": {"method": "r²SCAN+rVV10", "program": "dft", "energy_above_hull_meV_per_atom": 172, "magnetic_order": "none"}, "notes_on_the_results": {"notes": ["By Löwdin's projections, N1's p orbital along the axis of Vzz holds 1.43 electrons, and the two across it 1.20 each on average; N2's p orbital along the axis of Vzz holds 1.61 electrons, and the two across it 1.16 each on average. These counts move charge from anions to cations, so they compare only between sites with like neighbours, and to about 0.03 electron. In our tests such counts followed large changes of a gradient, but not always those of about 10%.", "Where the asymmetry is near 1, Vzz's sign and axis say little.", "The remaining notes are on the crystal's structure and ground state.", "The crystal's relaxation moved far from the starting structure.", "Its volume ends 8% smaller than in the measured structure from which it began. The calculation leaves out thermal and zero-point expansion."]}, "run_times": {"this_property": ["r²SCAN+rVV10 single point with electric field gradients (58 atoms, 72 k-points): 23 s on 16 vCPUs (AMD EPYC).", "r²SCAN+rVV10 single point (58 atoms, 72 k-points): 35 s on 16 vCPUs (AMD EPYC).", "Together these used 15 vCPU-minutes."]}}